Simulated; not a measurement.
{"formula": "C9H6CoN8O2", "space_group": "C2", "property": "band gap and magnetic moments under pressure", "method": {"name": "r²SCAN+rVV10, from cells of slightly less and more volume with the shape and atoms relaxed, at 0 K", "program": "dft", "known_error": "In our tests of r²SCAN on nine mostly stiff crystals without moments, the gap's dE/d ln V was on average 1.0 eV from the measured one and its dE/dP 7 meV per GPa, though a soft crystal's error per GPa can be many times that, and those tests say nothing of a magnet's slopes."}, "notes": ["Its molecules, chains or layers are only weakly bound to one another, so the modulus, and any slope per GPa, is rough.", "The remaining notes are on the crystal's structure and ground state.", "Without a U, the gap in r²SCAN+rVV10 of a compound with moments on an open d shell can be several times too narrow.", "r²SCAN+rVV10 can choose the wrong magnetic order, or give one to a crystal that really has none."], "caution": "The crystal's structure or ground state is in some doubt; see the notes after the results.", "structure": {"cell": {"a": 15.966, "b": 9.404, "c": 7.512, "beta": 106.04}, "sites": [["Co", "2a", 0, 0.0036, 0], ["Co", "2b", 0, 0.505, 0.5], ["C", "4c", 0.0025, 0.703, 0.1537], ["C", "4c", 0.0029, 0.3048, 0.1542], ["C", "4c", 0.106, 0.973, 0.7079], ["C", "4c", 0.1114, 0.9734, 0.4048], ["C", "4c", 0.1942, 0.3623, 0.8293], ["C", "4c", 0.2079, 0.3152, 0.5337], ["C", "4c", 0.2435, 0.2454, 0.9002], ["C", "4c", 0.2411, 0.7, 0.398], ["C", "4c", 0.2382, 0.7052, 0.9034], ["O", "4c", 0.1315, 0.5119, 0.5871], ["O", "4c", 0.1792, 0.5513, 0.1555], ["N", "2a", 0, 0.2383, 0], ["N", "2a", 0, 0.7703, 0], ["N", "4c", 0.0044, 0.6573, 0.2989], ["N", "4c", 0.005, 0.3505, 0.2996], ["N", "4c", 0.087, 0.0023, 0.843], ["N", "4c", 0.0977, 0.0034, 0.2479], ["N", "4c", 0.1351, 0.931, 0.5736], ["N", "4c", 0.1764, 0.3966, 0.6485], ["N", "4c", 0.2241, 0.6624, 0.2162], ["H", "4c", 0.1696, 0.4335, 0.916], ["H", "4c", 0.1923, 0.3506, 0.3916], ["H", "4c", 0.2227, 0.1124, 0.1104], ["H", "4c", 0.1697, 0.6787, 0.8437], ["H", "4c", 0.2557, 0.7936, 0.8275], ["H", "4c", 0.21, 0.6348, 0.4803]], "relaxed_in": "r²SCAN+rVV10", "starting_structure": "a measured one from the Crystallography Open Database"}, "values": {"gap_slope_with_pressure_meV_per_GPa": -53.1, "gap_slope_with_log_volume_eV": 1.2, "least_direct_gap_slope_with_log_volume_eV": 1.17, "log_moment_slope_with_log_volume": -0.01, "hydrostatic_bulk_modulus_GPa": 22.6}, "ground_state": {"method": "r²SCAN+rVV10", "program": "dft", "energy_above_hull_meV_per_atom": 402, "band_gap_eV": 1.48, "magnetic_order": "antiferromagnetic", "kind_of_order_is_decided_in_this_method": false}, "notes_on_the_results": {"notes": ["With 2% less and more volume (steps of 0.02 in ln V), and the shape and atoms relaxed, in the same magnetic order, the pressure changes by +0.49 and −0.42 GPa, which is a bulk modulus of 22.6 GPa. Each 1% of volume changes a by 0.76%, b by 0.25% and c by −0.02%, and the angles too.", "The r²SCAN+rVV10 gap changes by −24 meV when squeezed and by +24 meV when stretched, so dE/d ln V is 1.20 eV and dE/dP is −53.1 meV per GPa.", "The least direct gap changes by −24 meV when squeezed and by +23 meV when stretched, so its dE/d ln V is 1.17 eV and its dE/dP is −52.0 meV per GPa.", "The integral of the spin density's size, which is 0.12 μB per atom, changes by +0.01% when squeezed and by −0.01% when stretched, so d ln m/d ln V is −0.01.", "The remaining notes are on the crystal's structure and ground state.", "Its volume ends 5% smaller than in the measured structure from which it began. The calculation leaves out thermal and zero-point expansion.", "In its magnetic order, a distortion shifts atoms by up to 0.03 Å, which is averaged out in the structure that is given."]}, "run_times": {"this_property": ["r²SCAN+rVV10 relaxation in a fixed cell, 9 runs (104 atoms, 40 k-points, spin-polarised): from 9.0 min (4 steps) to 18 min (7 steps) on 16 vCPUs (AMD EPYC), summing to 1.9 h.", "r²SCAN+rVV10 single point with band energies, 3 runs (104 atoms, 40 k-points, spin-polarised): from 4.8 min (bands at 41 k-points) to 10 min (bands at 29 k-points) on 16 vCPUs, summing to 21 min.", "Together these used 36 vCPU-hours."]}}